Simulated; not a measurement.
{"formula": "CaCo3(P2O7)2", "space_group": "P2_1/c", "property": "band gap", "method": {"name": "HSE06, without phonons or spin–orbit coupling", "program": "dft", "known_error": "In our tests on 44 magnetic insulators of 3d metals, HSE06 missed the measured gap, mostly an edge of absorption, by 0.7 eV on average, and was usually too wide."}, "notes": ["Excitations within a partly filled d shell can absorb light far below this gap.", "Coordinates of k are in the reciprocal axes of the conventional cell.", "The remaining notes are on the crystal's structure and ground state.", "r²SCAN+U can choose the wrong magnetic order, or give one to a crystal that really has none."], "values": {"band_gap_eV": 4.72, "gap_type": "direct", "valence_top_at": "zone-boundary point k = (0.5, 0, 0)", "conduction_bottom_at": "zone-boundary point k = (0.5, 0, 0)", "least_direct_gap_eV": 4.72, "sizes_of_the_largest_moments_within_atomic_spheres_μB": {"Co": 2.65}}, "structure": {"cell": {"a": 7.375, "b": 7.649, "c": 9.469, "beta": 111.85}, "sites": [["Ca", "2a", 0, 0, 0], ["Co", "2b", 0.5, 0, 0], ["Co", "4e", 0.3128, 0.1275, 0.4743], ["P", "4e", 0.0969, 0.0655, 0.7041], ["P", "4e", 0.3796, 0.7044, 0.1917], ["O", "4e", 0.1074, 0.5238, 0.804], ["O", "4e", 0.1194, 0.1925, 0.5893], ["O", "4e", 0.1743, 0.6219, 0.1759], ["O", "4e", 0.2236, 0.118, 0.8692], ["O", "4e", 0.3289, 0.6226, 0.6078], ["O", "4e", 0.4711, 0.5789, 0.1128], ["O", "4e", 0.4912, 0.713, 0.3629]], "relaxed_in": "r²SCAN+U (U = 2.3 eV on Co)", "starting_structure": "a calculated one from the Materials Project"}, "ground_state": {"method": "r²SCAN+U", "program": "dft", "energy_above_hull_meV_per_atom": 0, "band_gap_eV": 3.55, "magnetic_order": "antiferromagnetic"}, "notes_on_the_results": {"notes": ["The conduction bands are as low at the zone-boundary point k = (0, 0, 0.5), to within 0.01 eV."]}, "run_times": {"this_property": ["HSE06 single point with band energies (44 atoms, 12 k-points, bands at 6 k-points, spin-polarised): 2.3 min on 16 vCPUs (AMD EPYC)."]}}